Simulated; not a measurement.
{"formula": "NaMnInF6", "space_group": "P4_2nm", "property": "relaxed structure and formation energy", "method": {"name": "r²SCAN+U (U = 1.7 eV on Mn)", "program": "dft", "known_error": "On oxides and halides with a U in our tests, it missed measured formation enthalpies by 0.03 eV per atom and volumes by 1% on average. Its competing phases and elements may have used any of our builds. Put on one zero, their energies agreed within 0.13 meV per atom in nine of ten, but about one magnetic run in fifty ended in another state."}, "notes": ["A learned potential took the relaxation's first steps, and DFT finished it. No distortion of lower symmetry was looked for, except any that an order of spins or orbitals brings, so the crystal may be unstable against one.", "The hull is built from a list of measured and predicted phases of these elements, in the same method. Most of those were relaxed by a learned potential and then loosely by DFT, which in a few left the potential's cell as it was.", "The energies of the metals with a U, and of O₂, F₂ and Cl₂, each have a shift that is fitted to measured formation enthalpies.", "In our tests on fluorides of Cr and Co, the method favoured the metal's higher valence by about 0.2 eV per metal atom, which bears on the energy above the hull.", "A label such as F1 counts that element's sites, in the structure's order.", "The formation energy is relative to bcc Na, Mn's fitted energy, tetragonal In and F₂'s fitted energy.", "Our list of phases has no other structure of this formula, so none was compared.", "Its gap is called direct or indirect in the zone of the magnetic cell, which is twice as large as the crystal's primitive cell and folds its bands.", "In our tests on five chlorides and bromides, the gap in r²SCAN with a U was up to 1.5 eV too narrow. We have tested no fluoride, whose gap may be several eV too narrow.", "r²SCAN+U can choose the wrong magnetic order, or give one to a crystal that really has none."], "caution": "Some of these results are doubtful; see the notes after them.", "values": {"formation_energy_eV_per_atom": -2.933, "energy_above_hull_meV_per_atom": 0, "band_gap_eV": 3.1, "gap_is_direct": true, "least_direct_gap_eV": 3.1, "density_g_per_cm3": 4.1, "volume_Å3_per_atom": 13.81, "magnetic_order": "antiferromagnetic", "kind_of_order_is_decided_in_this_method": false, "net_moment_μB_per_formula_unit": 0.0, "dimensions_of_bonding": 3, "is_polar": true, "nearest_neighbours_Å": {"In–F": 2.08, "Mn–F": 2.11, "Na–F": 2.22}, "neighbours": {"Na": "6 F (2 at 2.22, 2 at 2.28 and 2 at 2.30 Å) [NaF₆ octahedron, angles 76 to 103°]", "Mn": "6 F (2 at 2.11, 2 at 2.13 and 2 at 2.15 Å) [MnF₆ octahedron, angles 74 to 100°]", "In": "6 F (2 at 2.08 and 4 at 2.09 Å) [InF₆ octahedron, angles 77 to 99°]", "F1": "1 In at 2.09 Å, 1 Mn at 2.15 Å and 1 Na at 2.22 Å", "F2": "1 In at 2.09 Å, 1 Mn at 2.11 Å and 1 Na at 2.30 Å", "F3": "1 In at 2.08 Å, 1 Mn at 2.13 Å and 1 Na at 2.28 Å"}, "shortest_distances_of_other_pairs_Å": {"Na–Mn": 3.33, "Na–In": 3.34, "Mn–In": 3.35}, "lowest_mixture_of_other_formulas": [{"formula": "NaInF4", "space_group": "P2_1", "share_of_atoms": 0.667, "formation_energy_eV_per_atom": -2.914, "structure_is_from": "our own calculations"}, {"formula": "MnF2", "space_group": "P4_2/mnm", "share_of_atoms": 0.333, "formation_energy_eV_per_atom": -2.953, "structure_is_from": "the Materials Project"}], "energy_above_that_mixture_meV_per_atom": -6}, "structure": {"cell": {"a": 4.98, "c": 10.022}, "sites": [["Na", "2a", 0, 0, 0], ["Mn", "2a", 0, 0, 0.3319], ["In", "2a", 0, 0, 0.6665], ["F", "4c", 0.1844, 0.1844, 0.5029], ["F", "4c", 0.2009, 0.2009, 0.8194], ["F", "4c", 0.2045, 0.2045, 0.1758]], "relaxed_in": "r²SCAN+U (U = 1.7 eV on Mn)", "before_relaxation": {"source": "a calculated one from the Alexandria database", "space_group": "P4_2nm", "cell": {"a": 5.064, "c": 10.172}, "sites": [["Na", "2a", 0, 0, 0], ["Mn", "2a", 0, 0, 0.3316], ["In", "2a", 0, 0, 0.6664], ["F", "4c", 0.1833, 0.1833, 0.5025], ["F", "4c", 0.2017, 0.2017, 0.8187], ["F", "4c", 0.2051, 0.2051, 0.1765]]}}, "notes_on_the_results": {"notes": ["The lowest orders that were compared lie within 1 meV per magnetic atom of each other, so in this method the crystal would order only below about 10 K, if at all, unless other pairs of spins couple more strongly.", "Through its 6 F, Na shares edges with 1 Mn and 1 In, and corners with 4 Mn and 4 In. Through its 6 F, Mn shares edges with 1 Na and 1 In, and corners with 4 Na and 4 In. Through its 6 F, In shares edges with 1 Na and 1 Mn, and corners with 4 Na and 4 Mn.", "The relaxed crystal is itself among the listed phases, one from Alexandria.", "The magnetic order is undecided, since the lowest states are too close to rank with confidence.", "The gap depends on the order: in r²SCAN+U and on the same k-points, another state, with a net moment of 5.0 μB per formula unit, has a gap that is 0.23 eV narrower.", "Occupations of the d shells' natural orbitals, out of 1 for each spin, with U = 1.7 eV on Mn: Mn, majority 1.00 × 3, 0.99 × 2 and minority 0.07, 0.06, 0.02 × 3."]}, "run_times": {"relaxation_and_ground_state": ["The learned potential PET-OMat, first guess at the structure, which DFT may not use (18 atoms): 7 s on 4 vCPUs (Intel Xeon).", "r²SCAN+U single point, 4 runs (18 atoms, spin-polarised): from 25 s (64 k-points, light settings) to 32 s (75 k-points, light settings) on 4 vCPUs (Intel Xeon), summing to 1.9 min.", "r²SCAN+U single point, 8 runs (spin-polarised): from 8 s (18 atoms, 192 k-points) to 51 s (36 atoms, 96 k-points) on 16 vCPUs (AMD EPYC), summing to 2.3 min.", "r²SCAN+U relaxation (18 atoms, 75 k-points, spin-polarised, 6 steps): 9 s on 16 vCPUs (AMD EPYC).", "r²SCAN+U single point with band energies, 2 runs (36 atoms, 96 k-points, spin-polarised): 60 s (bands at 24 k-points) and 2.5 min (bands at 75 k-points) on 16 vCPUs.", "Together these used 1.7 vCPU-hours."]}}